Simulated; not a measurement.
{"formula": "C11H13N2O5PZn", "space_group": "P2_1", "property": "Bader charges", "method": {"name": "r²SCAN+rVV10, with Bader's analysis of the density", "program": "our DFT code", "known_error": "In our tests on over 100 crystals, our DFT code's and VASP's mean charges of an element differed by 0.01 e in the median, and by about 0.3 e at most, in perchlorates, where our DFT code's match a calculation with all the electrons."}, "notes": ["Sites are numbered by element in the order of the structure's list, and are given only where an element's atoms differ by 0.05 e or more.", "A Bader charge is not an oxidation state: in a salt it's usually smaller, and in an alloy it also counts how the atoms share the space.", "Our own script averages the atoms' charges, and gives any maximum of the density on a bond between two like atoms of a non-metal or metalloid to those atoms.", "The remaining notes are on the crystal's structure and ground state.", "The gap in r²SCAN+rVV10 is typically 20 to 30% too narrow, by our tests."], "structure": {"cell": {"a": 9.142, "b": 5.114, "c": 13.678, "beta": 99.61}, "sites": [["N", "2a", 0.0461, 0, 0.396], ["N", "2a", 0.2171, 0.5588, 0.0679], ["H", "2a", 0.0249, 0.3552, 0.5931], ["H", "2a", 0.0321, 0.5714, 0.7578], ["H", "2a", 0.1128, 0.2406, 0.1226], ["H", "2a", 0.1447, 0.8862, 0.6014], ["H", "2a", 0.1734, 0.4991, -0.0033], ["H", "2a", 0.1846, 0.7053, 0.2635], ["H", "2a", 0.22, 0.7595, 0.0696], ["H", "2a", 0.32, 0.4749, 0.2476], ["H", "2a", 0.3252, 0.4949, 0.0853], ["H", "2a", 0.3424, 0.1543, 0.6993], ["H", "2a", 0.3835, 0.625, 0.4452], ["H", "2a", 0.4572, 0.524, 0.6217], ["H", "2a", 0.4613, 0.0004, 0.221], ["Zn", "2a", 0.3309, 0.0889, 0.9096], ["C", "2a", 0.0264, 0.0819, 0.886], ["C", "2a", 0.0458, 0.127, 0.3072], ["C", "2a", 0.1248, 0.4497, 0.1376], ["C", "2a", 0.1511, 0.11, 0.4674], ["C", "2a", 0.1512, 0.3213, 0.3193], ["C", "2a", 0.1943, 0.0477, 0.5674], ["C", "2a", 0.2, 0.4994, 0.2445], ["C", "2a", 0.2189, 0.3159, 0.4215], ["C", "2a", 0.3054, 0.1997, 0.6217], ["C", "2a", 0.3303, 0.4653, 0.478], ["C", "2a", 0.3716, 0.407, 0.5776], ["P", "2a", 0.504, 0.5927, 0.869], ["O", "2a", 0.032, 0.3074, 0.9201], ["O", "2a", 0.1353, 0.9476, 0.8666], ["O", "2a", 0.3575, 0.0345, 0.0543], ["O", "2a", 0.3646, 0.4557, 0.8892], ["O", "2a", 0.4813, 0.8889, 0.8571]], "relaxed_in": "r²SCAN+rVV10", "starting_structure": "a measured one from the Crystallography Open Database"}, "values": {"mean_charges_e": {"N": -1.25, "H": 0.15, "Zn": 1.39, "C": 0.24, "P": 3.67, "O": -1.42}, "charges_of_unlike_sites_e": {"N1": -1.34, "N2": -1.15, "H1": 0.47, "H2": 0.13, "H3": 0.1, "H4": 0.08, "H5": 0.52, "H6": 0.04, "H7": 0.5, "H8": 0.04, "H9": 0.49, "H10": 0.04, "H11": 0.06, "H12": 0.03, "H13": -0.59, "C1": 1.75, "C2": 0.35, "C3": 0.31, "C4": 0.39, "C5": -0.01, "C6": -0.05, "C7": 0.02, "C8": -0.03, "C9": -0.05, "C10": -0.03, "C11": -0.04, "O1": -1.28, "O2": -1.25, "O3": -1.53, "O4": -1.51, "O5": -1.52}, "mean_basin_volumes_Å3": {"N": 13.0, "H": 5.8, "Zn": 10.8, "C": 9.9, "P": 3.7, "O": 16.6}}, "ground_state": {"method": "r²SCAN+rVV10", "program": "our DFT code", "energy_above_hull_meV_per_atom": 164, "magnetic_order": "none"}, "notes_on_the_results": {"notes": ["The basins leave out 2% of the cell, where the density is under 0.001 electrons per bohr³."]}, "run_times": {"this_property": ["Our DFT code, r²SCAN+rVV10 single point with Bader charges (66 atoms, 72 k-points): 49 s on 16 vCPUs (AMD EPYC)."]}}